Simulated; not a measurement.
{"formula": "K3NbSe4", "space_group": "Pnma", "property": "point defect", "of": {"defect": "Ti on Nb's site"}, "method": {"name": "r²SCAN+rVV10 supercell at one k-point, searched from several starting structures in PBEsol, corrected for its size, and set against HSE06's band edges", "program": "VASP 6.6.1, with our DFT code for the band edges and the permittivity, and pydefect 0.10.1 for the correction", "known_error": "Twenty-four acceptors' levels were 0.26 eV from measured ones on average, and mostly too deep, and localised holes were up to 0.8 eV too deep; formation energies were 0.5 eV off for Schottky and Frenkel pairs, nearly all in halides, and a like calculation of neutral oxygen vacancies was 0.8 eV off."}, "notes": ["Charges from +1 to −1 were calculated, in a supercell of 64 atoms whose images lie 13.6 Å apart. There, at one mean-value k-point, away from Γ, VASP relaxed eleven defect structures with PBEsol, and then, with r²SCAN+rVV10, the best at each charge that the defect held. A relaxation stops, often at its first step in the second functional, once it is predicted to gain under 4 meV more in the first or 8 meV in the second, and that gain is counted. One that runs out of steps may have up to 50 meV left. The size correction (after Kumagai and Oba) uses a static permittivity of 6.9 to 10.8 by axis.", "Where Ti has a partly filled d or f shell, its levels are less sure, since r²SCAN misplaces such a shell.", "The remaining notes are on the crystal's structure and ground state.", "The gap in r²SCAN+rVV10 is typically 20 to 30% too narrow, by our tests."], "caution": "Some of these results are doubtful; see the notes after them.", "structure": {"cell": {"a": 9.597, "b": 11.005, "c": 9.659}, "sites": [["K", "4c", 0.1298, 0.25, 0.0886], ["K", "8d", 0.0562, 0.5457, 0.2923], ["Nb", "4c", 0.2122, 0.25, 0.5156], ["Se", "4c", 0.19, 0.25, 0.7624], ["Se", "4c", 0.4824, 0.25, 0.0848], ["Se", "8d", 0.1657, 0.5698, 0.9479]], "relaxed_in": "r²SCAN+rVV10", "starting_structure": "a calculated one from the Materials Project"}, "values": {"host_band_gap_eV": 2.66, "stable_charges": [0, -1], "further_charges_may_be_stable": true, "transition_levels": [{"charges": "0/-1", "above_valence_band_eV": 0.97, "below_conduction_band_eV": 1.69, "kind": "hole localised at the defect"}], "formation_energy_with_fermi_level_at_valence_band_top_eV": {"+1": 0.61, "0": 0.34, "-1": 1.31}, "formation_energy_with_fermi_level_in_mid_gap_eV": -0.02, "growth_for_these_energies": {"favours_the_defect": "most", "chemical_potentials_from_elements_at_0_K_eV": {"Ti": -3.89, "Nb": -3.41}, "in_equilibrium_with": ["solid K₂Se₃ from the Materials Project", "solid K₄TiSe₄ from our own calculations", "solid K₂TiSe₃ (structure by analogy)"]}, "unpaired_electrons": {"0": 1, "-1": 0}, "capture_of_a_carrier": {"charge_before": 0, "captures": "electron", "zero_phonon_line_eV": 1.69, "relaxation_energy_eV": 0.57, "mean_phonon_energy_meV": 21, "huang_rhys_factor": 27.1, "classical_barrier_to_nonradiative_capture_eV": 0.55, "emission_peak_if_radiative_eV": 1.12, "emission_width_at_300_K_eV": 0.42}}, "ground_state": {"method": "r²SCAN+rVV10", "program": "our DFT code", "energy_above_hull_meV_per_atom": 0, "magnetic_order": "none"}, "notes_on_the_results": {"notes": ["Aligned by the mean electrostatic potential, HSE06's valence-band top lies 0.25 eV below r²SCAN+rVV10's, and its conduction-band bottom 0.29 eV above r²SCAN+rVV10's, whose gap is 2.12 eV with the supercell's settings. Unless it is said below, a deep level stays put while those edges move, so its depth changes by that edge's shift.", "At the level (0/−1) the hole is localised on a pair of Se that were 3.85 Å apart. Its energy is taken from the orbital that it empties, in the distorted cell with that orbital filled, since r²SCAN would spread it out, and moves with the valence-band top from r²SCAN to HSE06. It isn't known whether the defect can turn positive, since no starting structure put a second hole into the first one's distortion.", "At a charge of −1, it has 4 Se at 2.38 Å, where Nb had 4 Se at 2.40 Å. At a charge of 0 the defect has the localised hole. It is shared by two Se, which close from 3.85 to 3.45 Å and hold 40% and 36% of its orbital.", "At a charge of +1 it or the atoms near it can rearrange, but the best such structure that was found misses being stable by 0.27 eV where it comes nearest: it has 4 Se at 2.30 to 2.48 Å, where Nb had 4 Se at 2.40 Å, and lies 0.3 Å off the site, and one Se atom has moved 1.1 Å off its site, and two Se have formed a bond of 2.44 Å.", "At a charge of 0 the defect can capture an electron from the conduction-band bottom, which frees 1.69 eV. The atoms then move, by 4.8 amu^½ Å in mass-weighted distance, and give 0.57 eV to phonons, so the emission peaks at 1.12 eV. Of that relaxation, 0.18 eV is the correction for the cell's size, mostly for the ions' polarisation beyond it. The motion and its forces are only those within the cell. By the forces that set off that motion, the phonons' mean energy is 21 meV, and so the Huang–Rhys factor is 27. That makes the band 0.26 eV wide at half its height in the cold, and 0.42 eV at 300 K. The two states' parabolas cross 0.55 eV up, which is the classical barrier to capture without light. Any error in HSE06's gap passes into these energies. Stiff modes rule the phonons' mean energy, so the Huang–Rhys factor is a lower bound. This isn't the light of a transition within Ti's own d or f shells, which wasn't calculated. In our tests in GaN, this method's emission peaks were 0.15 to 0.9 eV too low.", "With the Fermi level less than 1.35 eV below the conduction-band bottom its energy is below zero, so it would form until it had pushed the Fermi level back.", "Only the nearest neighbours are listed, so longer bonds may be left out. HSE06 often makes so wide a gap too narrow, by a few tenths of an eV or, in the widest, by over 2 eV, so levels may lie further from one edge or both than is given, and one just inside the true gap may be missed. The edges' error also passes into the formation energies of charged states, and of those with a shallow or localised carrier."]}, "run_times": {"this_property": ["Our DFT code, r²SCAN single point (32 atoms, 8 k-points): 24 s on 4 vCPUs (AMD EPYC).", "Our DFT code, r²SCAN single point (32 atoms, 36 k-points): 13 s on 16 vCPUs (AMD EPYC).", "Our DFT code, r²SCAN single point with band energies, 2 runs (32 atoms): 9 s (3×3×3 k-mesh, bands at 4 k-points) and 27 s (8 k-points, bands at 46 k-points) on 16 vCPUs (AMD EPYC).", "Our DFT code, r²SCAN single point with band energies (32 atoms, 8 k-points, bands at 4 k-points): 27 s on 4 vCPUs (AMD EPYC).", "Our DFT code, HSE06 single point (32 atoms, 4 k-points): 3.0 min on 32 vCPUs (Intel Xeon).", "Our DFT code, r²SCAN DFPT Γ-point phonons, permittivity and Born charges with their ground state (32 atoms, 3×3×3 k-mesh, further k-points of its own for the field's response): 7.2 min on 16 vCPUs (Intel Xeon).", "pydefect, finite-size charge corrections, 15 runs: 2 to 3 s each on 4 vCPUs (AMD EPYC), summing to 40 s.", "Its runs, timed or not, include those on the perfect crystal, and any on an element, but not those behind its hull of competing phases."]}}